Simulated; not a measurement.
{"formula": "Li2GdDyF8", "space_group": "I-4", "property": "band gap", "method": {"name": "HSE06, without phonons or spin–orbit coupling", "program": "our DFT code"}, "notes": ["The least direct gap is taken within one spin.", "HSE06's band edges were sought on its k-mesh, at points where the ground state's bands lie at or near their edges, and where its own levels pointed to a narrower gap. So a place that symmetry doesn't fix is usually taken from those bands, and is only rough.", "Real 4f levels can lie within the gap, and absorb light below it.", "HSE06 with spin–orbit coupling isn't set up here for magnets.", "Coordinates of k are in the reciprocal axes of the conventional cell.", "The remaining notes are on the crystal's structure and ground state.", "Dy is calculated as trivalent, with its 4f electrons held in the core, so their moment and levels are left out. Its PAW file is pslibrary's, regenerated with an added f projector that was set by agreement with VASP.", "r²SCAN can choose the wrong magnetic order, or give one to a crystal that really has none."], "caution": "The crystal's structure or ground state is in some doubt; see the notes after the results.", "values": {"band_gap_eV": 10.1, "gap_type": "indirect, but nearly direct", "valence_top_at": "near k = (0.25, 0.25, 1)", "conduction_bottom_at": "Γ", "least_direct_gap_eV": 10.12, "least_direct_gap_at": "Γ", "band_gap_with_spin_orbit_eV": null}, "structure": {"cell": {"a": 5.18, "c": 10.827}, "sites": [["Li", "2a", 0, 0, 0], ["Li", "2c", 0, 0.5, 0.25], ["Gd", "2b", 0, 0, 0.5], ["Dy", "2d", 0, 0.5, 0.75], ["F", "8g", 0.1582, 0.2799, 0.9177], ["F", "8g", 0.1657, 0.7798, 0.329]], "relaxed_in": "r²SCAN", "starting_structure": "a calculated one from the Alexandria database"}, "ground_state": {"method": "r²SCAN", "program": "our DFT code", "energy_above_hull_meV_per_atom": 2, "band_gap_eV": 6.57, "magnetic_order_without_the_4f_moments_of_Dy": "ferromagnetic", "kind_of_order_is_decided_in_this_method": false}, "notes_on_the_results": {"notes": ["Both edges belong to the majority spin.", "The remaining notes are on the crystal's structure and ground state.", "The magnetic order is undecided, since the lowest states are too close to rank with confidence."], "on_the_method": {"known_error": "In our tests on 19 halides to which it gave over 6 eV, HSE06 was 2 eV narrower than the measured gap on average."}}, "run_times": {"this_property": ["Our DFT code, HSE06 single point with band energies (12 atoms, 32 k-points, bands at 4 k-points, spin-polarised): 76 s on 16 vCPUs (Intel Xeon)."]}}